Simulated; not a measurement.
{"formula": "Zn5GaAl6", "space_group": "P2/m", "property": "Bader charges", "method": {"name": "r²SCAN, with Bader's analysis of the density", "program": "our DFT code", "known_error": "In our tests on over 100 crystals, our DFT code's and VASP's mean charges of an element differed by 0.01 e in the median, and by about 0.3 e at most, in perchlorates, where our DFT code's match a calculation with all the electrons."}, "notes": ["A Bader charge is not an oxidation state: in a salt it's usually smaller, and in an alloy it also counts how the atoms share the space.", "Our own script averages the atoms' charges, and gives any maximum of the density on a bond between two like atoms of a non-metal or metalloid to those atoms.", "Electrons between the atoms, as in an electride, count as an atom's unless the density has a maximum there."], "structure": {"cell": {"a": 4.803, "b": 5.671, "c": 6.824, "beta": 90.21}, "sites": [["Zn", "1a", 0, 0, 0], ["Zn", "2m", 0.3313, 0, 0.6685], ["Zn", "2n", 0.3371, 0.5, 0.6654], ["Ga", "1b", 0, 0.5, 0], ["Al", "2j", 0.5, 0.2476, 0], ["Al", "4o", 0.1685, 0.2484, 0.3359]], "relaxed_in": "r²SCAN", "starting_structure": "a calculated one from the Alexandria database"}, "values": {"mean_charges_e": {"Zn": -0.44, "Ga": -0.7, "Al": 0.48}, "mean_basin_volumes_Å3": {"Zn": 16.6, "Ga": 19.1, "Al": 13.9}}, "ground_state": {"method": "r²SCAN", "program": "our DFT code", "energy_above_hull_meV_per_atom": 55, "magnetic_order": "none"}, "notes_on_the_results": {"notes": ["The remaining notes are on the crystal's structure and ground state.", "The crystal's relaxation began in space group P-1 with 12 atoms in the primitive cell, and ended within 0.03 Å of the higher symmetry of space group P2/m.", "Another structure of this formula, one from Alexandria in space group C2/m, lies 12 meV per atom below the crystal."]}, "run_times": {"this_property": ["Our DFT code, r²SCAN single point with Bader charges (12 atoms, 480 k-points): 14 s on 16 vCPUs (AMD EPYC)."]}}